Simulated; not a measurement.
{"formula": "C6H4Ag2N2O5", "space_group": "P2_1/c", "property": "point defect", "of": {"defect": "H vacancy", "site": ["H", "4e", 0.1632, 0.5072, 0.372]}, "method": {"name": "HSE06 supercell at one k-point, with the atoms held where r²SCAN+rVV10 left them after a search in PBEsol, and corrected for its size", "program": "VASP 6.6.1, with our DFT code for the band gap and the permittivities, and pydefect 0.10.1 for the correction"}, "notes": ["The remaining notes are on the crystal's structure and ground state.", "r²SCAN+rVV10 puts Cu's and Ag's filled d levels too high, so such a compound's gap is typically 0.6 to 1.1 eV too narrow, and can close."], "caution": "Some of these results are doubtful; see the notes after them.", "structure": {"cell": {"a": 7.328, "b": 15.986, "c": 7.134, "beta": 113.2}, "sites": [["Ag", "4e", 0.0212, 0.1107, 0.4673], ["Ag", "4e", 0.2587, 0.604, 0.8402], ["C", "4e", 0.0412, 0.1891, 0.9873], ["C", "4e", 0.2276, 0.2194, 0.1588], ["C", "4e", 0.352, 0.0697, 0.2712], ["C", "4e", 0.3712, 0.1639, 0.285], ["C", "4e", 0.4225, 0.1697, 0.8276], ["C", "4e", 0.4347, 0.7247, 0.5473], ["O", "4e", 0.0121, 0.1112, 0.9759], ["O", "4e", 0.0681, 0.7423, 0.6337], ["O", "4e", 0.1827, 0.5153, 0.2465], ["O", "4e", 0.2732, 0.0374, 0.3819], ["O", "4e", 0.424, 0.0315, 0.1638], ["N", "4e", 0.255, 0.1981, 0.6834], ["N", "4e", 0.4616, 0.6927, 0.068], ["H", "4e", 0.1632, 0.5072, 0.372], ["H", "4e", 0.3259, 0.5241, 0.2868], ["H", "4e", 0.2993, 0.7031, 0.4263], ["H", "4e", 0.442, 0.1026, 0.8461]], "relaxed_in": "r²SCAN+rVV10", "starting_structure": "a measured one from the Crystallography Open Database"}, "values": {"host_band_gap_eV": 2.9, "stable_charges": [0, -1], "transition_levels": [{"charges": "0/-1", "above_valence_band_eV": 1.36, "below_conduction_band_eV": 1.53}]}, "ground_state": {"method": "r²SCAN+rVV10", "program": "our DFT code", "energy_above_hull_meV_per_atom": 235, "magnetic_order": "none"}, "notes_on_the_results": {"notes": ["Charges from +3 to −1 were calculated, in a supercell of 228 atoms whose images lie 12.1 Å apart. There, at one mean-value k-point, away from Γ, VASP relaxed eleven defect structures with PBEsol, and then, with r²SCAN+rVV10, the best at each charge that the defect held. A relaxation stops, often at its first step in the second functional, once it is predicted to gain under 4 meV more in the first or 8 meV in the second, and that gain is counted. One that runs out of steps may have up to 50 meV left. The size correction (after Kumagai and Oba) uses a static permittivity taken as 5.9 to 6.5 by axis. In our DFT code's perturbation theory with r²SCAN a polar vibration is too near zero in frequency to fix the permittivity, and that vibration is taken as real and very soft. Of two sites it is on the one that is lowest at a charge of +1, by 0.81 eV in PBEsol. Its other charges were started only there, and on another site its levels may differ. Of the four sites that H has, only three were calculated.", "VASP then ran HSE06 on three of the defect's structures and on the perfect cell, with the atoms held. Those are the states that were stable in r²SCAN or might become so, and the hybrid hasn't tested any other charge. The valence-band top is the perfect cell's highest level, moved by r²SCAN's step from its k-point to the true top, and the gap of 2.9 eV is HSE06's by our DFT code.", "As the Fermi level rises through the gap, the defect's charge goes from 0 to −1. (0/−1) lies 1.36 eV above the valence-band top and 1.53 eV below the conduction-band bottom. No positive state was found to be stable in the gap (though the crossing (+1/0) lies only 0.27 eV inside the valence band).", "Counting from the valence-band top, the study from r²SCAN+rVV10's energies, in the same gap, has (+1/0) at 0.57 eV; (0/−1) at 1.57 eV.", "At a charge of 0, with one unpaired electron and 67% of the atoms' spin on one Ag and one O, its nearest O (at first 0.97 Å away) moves about 0.45 Å outwards. At a charge of −1, its nearest O (at first 0.97 Å away) moves about 0.25 Å outwards.", "At a charge of +1, HSE06 leaves a force of 0.7 eV/Å, net of any in the perfect cell, on an atom of a localised state that misses being stable by 0.27 eV, so that state might gain up to some tenths of an eV by relaxing.", "It didn't settle on every site, so a lower one may have been missed.", "HSE06 often makes so wide a gap too narrow, by a few tenths of an eV or, in the widest, by over 2 eV, so levels may lie further from one edge or both than is given, and one just inside the true gap may be missed.", "The remaining notes are on the crystal's structure and ground state.", "Its volume ends 7% smaller than in the measured structure from which it began."], "on_the_method": {"known_error": "This sort of defect wasn't checked systematically, but donors' levels deeper than 0.1 eV were 0.3 eV from measured ones on average, and anion vacancies' 0.5 eV."}}, "run_times": {"this_property": ["Our DFT code, r²SCAN single point, 2 runs (76 atoms): 12 s (16 k-points) and 37 s (60 k-points) on 16 vCPUs (AMD EPYC).", "Our DFT code, r²SCAN single point with band energies, 3 runs (76 atoms): from 24 s (24 k-points, bands at 4 k-points) to 32 s (16 k-points, bands at 49 k-points) on 16 vCPUs (AMD EPYC), summing to 81 s.", "Our DFT code, HSE06 single point with band energies (76 atoms, 12 k-points, bands at 2 k-points): 6.3 min on 32 vCPUs (AMD EPYC).", "Our DFT code, r²SCAN DFPT Γ-point phonons, permittivity and Born charges with their ground state (76 atoms, 20 k-points, further k-points of its own for the field's response): 24 min on 16 vCPUs (AMD EPYC).", "Our DFT code, r²SCAN DFPT Γ-point phonons with their ground state (76 atoms, 84 k-points): 37 min on 16 vCPUs (Intel Xeon).", "pydefect, finite-size charge corrections, 12 runs: 2 to 5 s each on 4 vCPUs, summing to 38 s.", "Its runs, timed or not, include those on the perfect crystal, and the semilocal search for the defect's structures."]}}